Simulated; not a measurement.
{"formula": "BaZn2SnCl8", "space_group": "P-3", "property": "relaxed structure and formation energy", "method": {"name": "r²SCAN+rVV10", "program": "dft"}, "notes": ["A learned potential took the relaxation's first steps, and DFT finished it. No distortion of lower symmetry was looked for, except any that an order of spins or orbitals brings, so the crystal may be unstable against one.", "The values with spin–orbit coupling rest on a further run, with no atom moved. All the others leave it out.", "The hull is built from a list of measured and predicted phases of these elements, in the same method. Most of those were relaxed by a learned potential and then loosely by DFT, which in a few left the potential's cell as it was.", "A label such as Cl1 counts that element's sites, in the structure's order.", "The formation energy is relative to bcc Ba, hcp Zn, grey Sn and Cl₂ molecules.", "Our list of phases has no other structure of this formula, so none was compared.", "The gap of a halide in r²SCAN+rVV10 is typically 25 to 35% too narrow, by our tests."], "structure": {"cell": {"a": 6.244, "c": 9.534}, "sites": [["Ba", "1a", 0, 0, 0], ["Zn", "2d", "1/3", "2/3", 0.2346], ["Sn", "1b", 0, 0, 0.5], ["Cl", "2d", "1/3", "2/3", 0.9987], ["Cl", "6g", -0.014, 0.3181, 0.2957]], "relaxed_in": "r²SCAN+rVV10", "before_relaxation": {"source": "a calculated one from the Alexandria database", "space_group": "P-3", "cell": {"a": 6.495, "c": 9.642}, "sites": [["Ba", "1a", 0, 0, 0], ["Zn", "2d", "1/3", "2/3", 0.2319], ["Sn", "1b", 0, 0, 0.5], ["Cl", "2d", "1/3", "2/3", 0.9972], ["Cl", "6g", 0.0039, 0.3179, 0.2942]]}}, "values": {"formation_energy_eV_per_atom": -1.708, "energy_above_hull_meV_per_atom": 68, "cohesive_energy_eV_per_atom": 3.34, "band_gap_eV": 3.62, "gap_is_direct": false, "least_direct_gap_eV": 3.86, "density_g_per_cm3": 3.46, "volume_Å3_per_atom": 26.83, "magnetic_order": "none", "formation_energy_with_spin_orbit_eV_per_atom": -1.705, "band_gap_with_spin_orbit_eV": 3.53, "least_direct_gap_with_spin_orbit_eV": 3.75, "dimensions_of_bonding": 3, "is_polar": false, "nearest_neighbours_Å": {"Zn–Cl": 2.25, "Sn–Cl": 2.81, "Ba–Cl": 3.48}, "neighbours": {"Ba": "12 Cl (6 at 3.48 and 6 at 3.61 Å) [BaCl₁₂ cuboctahedron]", "Zn": "4 Cl at 2.25 Å [ZnCl₄ tetrahedron, angles 105 to 114°]", "Sn": "6 Cl at 2.81 Å [SnCl₆ octahedron, angles 77 to 103°]", "Cl1": "1 Zn at 2.25 Å and 3 Ba at 3.61 Å", "Cl2": "1 Zn at 2.25 Å, 1 Sn at 2.81 Å (Zn–Cl–Sn 120°) and 1 Ba at 3.48 Å"}, "lowest_mixture_of_other_formulas": [{"formula": "BaZnCl4", "space_group": "Pnna", "share_of_atoms": 0.5, "formation_energy_eV_per_atom": -2.231, "structure_is_from": "the Materials Project"}, {"formula": "SnCl2", "space_group": "Pnma", "share_of_atoms": 0.25, "formation_energy_eV_per_atom": -1.218, "structure_is_from": "the Materials Project"}, {"formula": "ZnCl2", "space_group": "P4_2/nmc", "share_of_atoms": 0.25, "formation_energy_eV_per_atom": -1.424, "structure_is_from": "the Materials Project"}], "energy_above_that_mixture_meV_per_atom": 68}, "notes_on_the_results": {"notes": ["Through its 12 Cl, Ba shares faces with 2 Sn, and edges with 6 Ba and 6 Zn. Through its 4 Cl, Zn shares edges with 3 Ba, and corners with 3 Sn. Through its 6 Cl, Sn shares faces with 2 Ba, and corners with 6 Zn.", "No moments survive from a start with parallel spins.", "The band gap is indirect, from A to L. The least direct gap lies at L."], "on_the_method": {"known_error": "On compounds with a large volume per atom in our tests, it missed measured formation enthalpies by 0.06 eV per atom and volumes by 1.7% on average. Its competing phases and elements may have used any of our builds. Put on one zero, their energies agreed within 0.13 meV per atom in nine of ten, but about one magnetic run in fifty ended in another state."}}, "run_times": {"relaxation_and_ground_state": ["The learned potential PET-MAD, first guess at the structure, which DFT may not use (12 atoms): 12 s on 4 vCPUs (AMD EPYC).", "r²SCAN+rVV10 single point, 2 runs (12 atoms): 5 s (32 k-points) and 8 s (36 k-points, spin-polarised) on 4 vCPUs (AMD EPYC).", "r²SCAN+rVV10 single point (12 atoms, 150 k-points): 4 s on 16 vCPUs (AMD EPYC).", "r²SCAN+rVV10 relaxation (12 atoms, 36 k-points, 6 steps): 5 s on 16 vCPUs (AMD EPYC).", "r²SCAN+rVV10 single point with band energies (12 atoms, 36 k-points, bands at 39 k-points): 4 s on 16 vCPUs (AMD EPYC).", "r²SCAN+rVV10 single point with band energies (12 atoms, 36 k-points, bands at 10 k-points): 7 s on 4 vCPUs (AMD EPYC).", "r²SCAN+rVV10+SOC single point with band energies (12 atoms, 32 k-points, bands at 10 k-points): 4 s on 16 vCPUs (AMD EPYC).", "Together these used 6.7 vCPU-minutes."]}}